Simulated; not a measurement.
{"formula": "CdCoF6", "space_group": "R-3", "property": "effective masses", "method": {"name": "r²SCAN+U without spin–orbit coupling or phonons, as the bare bands' conductivity masses, averaged over each edge's carriers at 300 K", "program": "The DFT code and BoltzTraP2 26.3.1"}, "notes": ["A carrier's mass is the harmonic mean over directions.", "The distance to the next band is the least at one k-point, among the states within 0.1 eV of the edge.", "The moments are held in their order, which a real crystal may have lost at 300 K. Another order, even of nearly the same energy, can halve or double a heavy mass.", "Values are capped at 50 mₑ. A heavier mass is only rough, and the interpolation's noise can make it far too light.", "These masses can depend strongly on the U, and with the same U two codes differed by a quarter in one of our tests. Real carriers in such a crystal may hop as small polarons, which are left out.", "The remaining notes are on the crystal's structure and ground state.", "In our tests on five chlorides and bromides, the gap in r²SCAN with a U was up to 1.5 eV too narrow. We have tested no fluoride, whose gap may be several eV too narrow.", "r²SCAN+U can choose the wrong magnetic order, or give one to a crystal that really has none."], "caution": "Some of these results are doubtful; see the notes after them.", "structure": {"cell": {"a": 5.021, "c": 13.726}, "sites": [["Cd", "3a", 0, 0, 0], ["Co", "3b", 0, 0, 0.5], ["F", "18f", 0.0145, 0.2982, 0.4253]], "relaxed_in": "r²SCAN+U (U = 2.3 eV on Co)", "starting_structure": "a calculated one, made by putting other elements into a structure from the Materials Project or the Crystallography Open Database and relaxing it with the learned potential PET-OMat"}, "values": {"electron_mass_mₑ": 33, "electron_masses_by_direction_mₑ": {"in the ab plane": 24, "along c": "over 50"}, "electron_density_of_states_mass_mₑ": 15, "effective_density_of_conduction_states_at_300_K_per_cm3": 1.4e+21, "distance_to_the_next_conduction_band_of_its_spin_eV": 0.35, "hole_mass_mₑ": 10, "hole_masses_by_direction_mₑ": {"in the ab plane": 7.0, "along c": "over 50"}, "hole_density_of_states_mass_mₑ": 17, "effective_density_of_valence_states_at_300_K_per_cm3": 1.7e+21, "distance_to_the_next_valence_band_of_its_spin_eV": 0.0}, "ground_state": {"method": "r²SCAN+U", "program": "dft", "energy_above_hull_meV_per_atom": 0, "magnetic_order": "antiferromagnetic", "kind_of_order_is_decided_in_this_method": false}, "notes_on_the_results": {"notes": ["Electrons: 23.5 mₑ in the ab plane and 220 along c, with a harmonic mean of 33.4. Their density-of-states mass, with all bands and valleys, is 14.6 mₑ. At the edge's own wavevector, the next band of its spin lies 0.63 eV higher. Among the states within 0.1 eV of the edge, that vertical distance falls to about 0.35 eV.", "Holes: 7.02 mₑ in the ab plane and 170 along c, with a harmonic mean of 10.3. Their density-of-states mass, with all bands and valleys, is 16.9 mₑ. At the edge's own wavevector, the next band of its spin lies 0.38 eV lower. Among the states within 0.1 eV of the edge, that vertical distance falls to zero.", "The gap of these bands, 2.11 eV, is well under HSE06's, 3.69, but HSE06 can overstate the gaps of such compounds, so either may be the nearer.", "The magnetic cell is twice as large as the crystal's primitive cell. That folds the bands, so the next band can be the same one, brought from another wavevector.", "The remaining notes are on the crystal's structure and ground state.", "The magnetic order is undecided, since the lowest states are too close to rank with confidence.", "The gap depends on the order: in r²SCAN+U and on the same k-points, another state, with a net moment of 1.0 μB per formula unit, has a gap that is 0.08 eV narrower."], "on_the_method": {"known_error": "We have no test on magnets or on bands as narrow as its electrons' and holes', whose masses depend strongly on the functional and the U, and whose real carriers often hop as small polarons."}}, "run_times": {"this_property": ["r²SCAN+U single point with band energies, 5 runs (16 atoms, 256 k-points, spin-polarised): from 11 s (bands at 14 k-points) to 38 s (bands at 320 k-points) on 16 vCPUs, summing to 2.1 min.", "BoltzTraP2, band interpolation and Boltzmann transport (16 atoms, 12 bands, 270 irreducible k-points): 9 s on 4 vCPUs (AMD EPYC).", "Together these used 35 vCPU-minutes."]}}